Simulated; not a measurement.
{"formula": "Rb3La2NdO6", "space_group": "C2/m", "property": "effective masses", "method": {"name": "r²SCAN without spin–orbit coupling or phonons, as the bare bands' conductivity masses, averaged over each edge's carriers at 300 K", "program": "Our DFT code and BoltzTraP2 26.3.1"}, "notes": ["A carrier's mass is the harmonic mean over directions.", "The distance to the next band is the least at one k-point, among the states within 0.1 eV of the edge.", "Real 4f levels, which are left out, can lie within the gap, and then take the place of a band edge.", "Coordinates of k are in the reciprocal axes of the conventional cell.", "The remaining notes are on the crystal's structure and ground state.", "Nd is calculated as trivalent, with its 4f electrons held in the core, so their moment and levels are left out. Its PAW file is pslibrary's, regenerated with an added f projector that was set by agreement with VASP.", "The gap in r²SCAN is usually too narrow, but the 4f levels that are left out, above all Pr's and Tb's, can really lie inside a wide gap, and make the real one narrower still."], "caution": "Some of these results are doubtful; see the notes after them.", "values": {"electron_mass_mₑ": 0.67, "electron_masses_by_direction_mₑ": {"at 3° from the normal to the ab plane": 0.63, "across that direction": 0.7}, "electron_density_of_states_mass_mₑ": 1.5, "effective_density_of_conduction_states_at_300_K_per_cm3": 4.4e+19, "conduction_bottom_at": "zone-boundary point k = (0, 1, 0)", "distance_to_the_next_conduction_band_eV": 0.62, "hole_mass_mₑ": 3.8, "hole_masses_by_direction_mₑ": {"at 12° from a": 2.6, "along b": 3.4, "at 12° from the normal to the ab plane": 9.3}, "hole_density_of_states_mass_mₑ": 8.8, "effective_density_of_valence_states_at_300_K_per_cm3": 6.6e+20, "valence_top_at": "near k = (0.06, 0, 0.24)", "distance_to_the_next_valence_band_eV": 0.0}, "structure": {"cell": {"a": 6.419, "b": 11.119, "c": 6.886, "beta": 108.1}, "sites": [["Rb", "2a", 0, 0, 0], ["Rb", "4g", 0, 0.3338, 0], ["La", "4h", 0, 0.1667, 0.5], ["Nd", "2d", 0, 0.5, 0.5], ["O", "4i", 0.2319, 0, 0.6826], ["O", "8j", 0.2253, 0.3355, 0.6826]], "relaxed_in": "r²SCAN", "starting_structure": "a calculated one from the Alexandria database"}, "ground_state": {"method": "r²SCAN", "program": "our DFT code", "energy_above_hull_meV_per_atom": 0, "magnetic_order_without_4f_moments": "none"}, "notes_on_the_results": {"on_the_method": {"known_error": "We have no test on bands as narrow as its holes', whose masses depend strongly on the functional, and whose real carriers often hop as small polarons."}}, "run_times": {"this_property": ["Our DFT code, r²SCAN single point with band energies, 5 runs (12 atoms, 36 k-points): from 8 s (bands at 77 k-points) to 24 s (bands at 320 k-points) on 16 vCPUs (Intel Xeon), summing to 82 s.", "Our DFT code, r²SCAN single point with band energies (12 atoms, 36 k-points, bands at 1 k-point): 10 s on 4 vCPUs (Intel Xeon).", "BoltzTraP2, band interpolation and Boltzmann transport (12 atoms, 9 bands, 589 irreducible k-points): 9 s on 4 vCPUs (AMD EPYC).", "Together these used 23 vCPU-minutes."]}}